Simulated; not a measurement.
{"formula": "NbTeI3", "space_group": "P2/c", "property": "Bader charges", "method": {"name": "r²SCAN+rVV10, with Bader's analysis of the density", "program": "our DFT code", "known_error": "In our tests on over 100 crystals, our DFT code's and VASP's mean charges of an element differed by 0.01 e in the median, and by about 0.3 e at most, in perchlorates, where our DFT code's match a calculation with all the electrons."}, "notes": ["Sites are numbered by element in the order of the structure's list, and are given only where an element's atoms differ by 0.05 e or more.", "A Bader charge is not an oxidation state: in a salt it's usually smaller, and in an alloy it also counts how the atoms share the space.", "Our own script averages the atoms' charges, and gives any maximum of the density on a bond between two like atoms of a non-metal or metalloid to those atoms.", "The values leave out spin–orbit coupling."], "caution": "The crystal's structure or ground state is in some doubt; see the notes after the results.", "values": {"mean_charges_e": {"Nb": 1.42, "Te": -0.12, "I": -0.43}, "charges_of_unlike_sites_e": {"I1": -0.45, "I2": -0.39, "I3": -0.46}, "mean_basin_volumes_Å3": {"Nb": 14.8, "Te": 36.4, "I": 42.0}}, "structure": {"cell": {"a": 7.162, "b": 7.465, "c": 13.511, "beta": 98.52}, "sites": [["Nb", "4g", 0.0654, 0.1443, 0.1531], ["Te", "4g", 0.1762, 0.4156, 0.3023], ["I", "4g", 0.1509, 0.1883, 0.5449], ["I", "4g", 0.2596, 0.0621, 0.8074], ["I", "4g", 0.3642, 0.2955, 0.0705]], "relaxed_in": "r²SCAN+rVV10", "starting_structure": "a calculated one from the Materials Project"}, "ground_state": {"method": "r²SCAN+rVV10", "program": "our DFT code", "energy_above_hull_meV_per_atom": 0, "magnetic_order": "none"}, "notes_on_the_results": {"notes": ["The remaining notes are on the crystal's structure and ground state.", "At its size, the gap in r²SCAN+rVV10 is typically 20 to 40% too narrow, by our tests, and can be under half the real one."]}, "run_times": {"this_property": ["Our DFT code, r²SCAN+rVV10 single point with Bader charges (20 atoms, 60 k-points): 41 s on 16 vCPUs (AMD EPYC)."]}}